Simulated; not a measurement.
{"property": "formation energy and charge levels of a defect in a 2D semiconductor or insulator", "host": "monolayer MoTe₂ (2H)", "formula": "MoTe2", "defect": "an interstitial of N inside the layer", "symbol": "N_i", "series": ["Interstitials in monolayer MoTe₂, with what is put in changing", "Monolayers with N as an interstitial, with the host changing"], "method": "Plane-wave PAW DFT in our DFT code, on a free-standing monolayer that repeats only in its plane, with no symmetry and no vibrations. r²SCAN+rVV10 made 99 rough relaxations in a cell of 36 sites at one k-point, from different sites, remade bonds, random moves and net spins, and from the lowest neutral shapes among 120 relaxations in the learned potential PET-MAD and in another. r²SCAN+rVV10 relaxed the lowest few at each charge in the main cell of 108 sites at Γ, and HSE06, which has no dispersion here, relaxed the lowest few of those, and each charge's shape at the next. r²SCAN+rVV10 also tried HSE06's lowest. rev-vdW-DF2 relaxed only r²SCAN+rVV10's lowest, or failing that HSE06's. Each of these three functionals has its own lattice, which is held. Forces were brought under 0.025 eV/Å. The charges from −2 to +2 were tried. The screened hybrid is a single point on HSE06's structure. It is r²SCAN with a share of exact exchange that follows the sheet's calculated screening, from 5% at short range to 100% at long range. Spin–orbit coupling is only in the values that name it, which are single points with any moment along the normal. Each listed charge's lowest state in the main cell was tested by our DFT code's search for lower electronic states. A charged cell is corrected to a lone defect by our own form of the dielectric-slab correction (after Komsa and others, Phys. Rev. X 4, 031044), with r²SCAN+rVV10's static polarisabilities and the far atoms' potentials.", "lab_check_and_known_error": "This kind missed its lab check for levels, sites and ionisation energies, and passed it for the type of doping. The levels were measured by tunnelling in Mo and W dichalcogenides on substrates, while these sheets are free, and are themselves uncertain by 0.1 to 0.35 eV. With spin–orbit shifts added, HSE06's one-electron levels missed 21 measured depths by 0.30 eV on average (14% of the gap, against a mark of 10%), mostly by being shallower, and ordered 87% of clearly different pairs rightly. Its charge transition levels missed 12 by 0.29 eV (15%), the screened hybrid's by 0.27 (14%), and both ordered only 55% rightly. HSE06 had the measured type of doping in 24 of 26 cases, and the site, shape or spin in 10 of 14, some of them measured on thicker crystals, and two hosts' ionisation energies missed by 3% on average. Before doubtful measurements were set aside those were 25 of 29, 10 of 15 and, for three hosts, 6%. No formation energy was checked against a measurement. In r²SCAN+rVV10, and mostly in Mo and W dichalcogenides, a cell about twice as large moved formation energies and levels by 0.02 eV on average (under 1% of the mean energy or gap), though a shallow carrier's can move by 0.2. In that functional VASP repeated 49 formation energies to 0.02 eV on average (0.7% of their mean size), and 99 levels to under 0.01 eV (0.3% of the gap). In 59 cases from across this kind, a search with three times the starts found an HSE06 state that was over 0.1 eV lower (4% of a typical gap) at 10 of 195 charges, by up to 0.85 eV, though at none in a Mo or W dichalcogenide.", "definitions": "A defect counts as named while its guests stay near their sites and no other atom leaves its own by most of a bond. Other defects of the same atoms, such as swaps, weren't searched in full. Charge transition levels are thermodynamic, between the lowest shapes and spins found at each charge, and include the weakly screened energy of charging a sheet in vacuum. Of the band gaps, only the screened hybrid's and G₀W₀'s have that energy too, so a level just beyond another method's edge (a negative depth) can be inside a free sheet's gap. The screened hybrid's depths can be a few tenths of an eV too large, as its gap is mostly wider than G₀W₀'s and lacks spin–orbit coupling. A substrate or a dielectric would narrow the gap, and make donors and acceptors shallower. A carrier spreads over the cell if its mean weight on the outer half of the atoms is over 60% of that on all. A charge that is only such a carrier isn't counted, and a method that doesn't hold a charge has no value for its levels. A defect that is positive at mid-gap acts as a donor, and one that is negative as an acceptor, while a neutral one may still be a deep trap. There two charges are given where a level lies within 0.1 eV, and a neutral defect's spread carrier counts as given up. The screening length is 2π times the in-plane polarisability. One-electron levels are Kohn–Sham eigenvalues above that method's valence band, aligned by the far atoms with no charge correction. They're among the ten bands on either side of the last filled one, less those that spread over the cell. Without spin or spin–orbit coupling each holds two electrons. HSE06's solid reservoirs have r²SCAN+rVV10's cells, which are scaled to its own minimum unless they hold layers, chains or molecules. In a limit that is rich in one of the host's elements, the monolayer sets the other's, and no further compound is considered. A method in which the monolayer is unstable against its elements has no such limits. Heights count from the bent sheet, and nearest atoms are in Å from the defect's middle, with z along the normal. Moments are Hirshfeld's. A small v is a vacancy.", "notes": ["In HSE06 and r²SCAN+rVV10 neutral N_i is metastable, since the same atoms are lower as another defect, which is described at the end. No barrier between them was calculated, and no other neutral value is of that form.", "N_i(-1) has opposed moments in HSE06, which favours them, so it may be a broken-symmetry stand-in for the true spin state. Its largest moment is 0.8 μB there, and 0.6 in r²SCAN+rVV10.", "N_i(-2) has opposed moments in HSE06, which favours them, so it may be a broken-symmetry stand-in for the true spin state. Its largest moment is 0.7 μB there, and 0.4 in r²SCAN+rVV10.", "In r²SCAN+rVV10 the level to the charge +2 lies well inside the valence band, and isn't listed.", "In HSE06 and the screened hybrid the charge -1 is stable over less than 0.15 eV, which is within the method's error."], "host_values": {"lattice_constants_Å": {"HSE06": [3.512], "r²SCAN+rVV10": [3.54], "rev-vdW-DF2": [3.538]}, "bonds_in_HSE06_Å": {"Mo–Te": [2.7]}, "band_gap_eV": {"HSE06": 1.57, "screened hybrid": 1.9, "r²SCAN+rVV10": 1.17, "rev-vdW-DF2": 1.11, "r²SCAN+rVV10 with spin–orbit coupling": 1.04, "G₀W₀ from r²SCAN, on HSE06's structure": 1.67}, "valence_band_from_the_vacuum_eV": {"HSE06": -5.22, "screened hybrid": -5.4, "r²SCAN+rVV10": -5.08, "rev-vdW-DF2": -5.08, "r²SCAN+rVV10 with spin–orbit coupling": -4.95}, "static_screening_length_in_r²SCAN+rVV10_Å": 67.6, "carriers_trapped_by_the_perfect_sheet": {"about": "In the same cells and methods, the sheet with no defect was searched for a pair of holes or of electrons that traps itself, from joined atoms and broken bonds, and in HSE06 for a single carrier, from a few distortions. A positive depth means that they are lower trapped than in the band, and a negative one that the state is metastable. No barrier to trapping was calculated, and none of this was checked against a measurement.", "states": [{"carriers": "an electron", "structure_in_HSE06": "No bond is made or broken. The largest moment is 0.78 μB, on Mo.", "transition": "(0/-1)", "below_the_conduction_band_eV": {"HSE06": -0.06, "screened hybrid": 0.02}}, {"carriers": "two electrons", "structure_in_HSE06": "No bond is made or broken. The largest moment is 0.80 μB, on Mo.", "transition": "(0/-2)", "below_the_conduction_band_eV": {"HSE06": -0.33, "screened hybrid": -0.24}}]}, "formation_energy_eV_per_formula_unit": {"HSE06": -1.0, "r²SCAN+rVV10": -0.66, "rev-vdW-DF2": -0.53}}, "formation_energy_when_neutral_eV": {"caution": "Some of these results are doubtful; see the notes after them.", "from N₂ gas": {"HSE06": 2.42, "r²SCAN+rVV10": 2.0, "rev-vdW-DF2": 1.83}, "notes_on_the_results": {"caution": ["At the charge 0 the same atoms were 0.2 eV lower as another defect, in HSE06, which isn't counted."]}}, "energy_released_as_the_free_neutral_atom_joins_the_sheet_eV": {"HSE06": 2.48, "r²SCAN+rVV10": 2.8, "rev-vdW-DF2": 3.33}, "charge_with_the_Fermi_level_at_mid_gap": {"HSE06": "0", "screened hybrid": "0", "r²SCAN+rVV10": "0", "rev-vdW-DF2": "0"}, "charges_stable_within_the_gap": {"HSE06": [1, 0, -1], "screened hybrid": [1, 0, -1]}, "charge_transition_levels": [{"transition": "(+1/0)", "caution": "Some of these results are doubtful; see the notes after them.", "from_the_vacuum_eV": {"HSE06": -4.92, "screened hybrid": -4.95, "r²SCAN+rVV10": -4.96, "rev-vdW-DF2": -4.86, "r²SCAN+rVV10 with spin–orbit coupling": -4.93}, "above_the_valence_band_eV": {"HSE06": 0.29, "screened hybrid": 0.45, "r²SCAN+rVV10": 0.12, "rev-vdW-DF2": 0.22, "r²SCAN+rVV10 with spin–orbit coupling": 0.02}, "below_the_conduction_band_eV": {"HSE06": 1.28, "screened hybrid": 1.46, "r²SCAN+rVV10": 1.06, "rev-vdW-DF2": 0.89, "r²SCAN+rVV10 with spin–orbit coupling": 1.02}, "notes_on_the_results": {"caution": ["At the charge 0 the same atoms were 0.2 eV lower as another defect, in HSE06, which isn't counted."]}}, {"transition": "(0/-1)", "caution": "Some of these results are doubtful; see the notes after them.", "from_the_vacuum_eV": {"HSE06": -3.66, "screened hybrid": -3.6, "r²SCAN+rVV10": -3.65, "r²SCAN+rVV10 with spin–orbit coupling": -3.63}, "above_the_valence_band_eV": {"HSE06": 1.55, "screened hybrid": 1.8, "r²SCAN+rVV10": 1.43, "r²SCAN+rVV10 with spin–orbit coupling": 1.31}, "below_the_conduction_band_eV": {"HSE06": 0.02, "screened hybrid": 0.1, "r²SCAN+rVV10": -0.25, "r²SCAN+rVV10 with spin–orbit coupling": -0.27}, "notes_on_the_results": {"caution": ["In HSE06 and the screened hybrid the perfect sheet's own level for trapped electrons is deeper than this one or within 0.2 eV of it, so in this step the defect holds them little better, if at all. At the charge 0 the same atoms were 0.2 eV lower as another defect, in HSE06, which isn't counted."]}}, {"transition": "(-1/-2)", "from_the_vacuum_eV": {"HSE06": -3.37, "screened hybrid": -3.28, "r²SCAN+rVV10": -3.4, "r²SCAN+rVV10 with spin–orbit coupling": -3.4}, "above_the_valence_band_eV": {"HSE06": 1.85, "screened hybrid": 2.12, "r²SCAN+rVV10": 1.67, "r²SCAN+rVV10 with spin–orbit coupling": 1.55}, "below_the_conduction_band_eV": {"HSE06": -0.28, "screened hybrid": -0.22, "r²SCAN+rVV10": -0.5, "r²SCAN+rVV10 with spin–orbit coupling": -0.51}, "notes_on_the_results": {"caution": ["In HSE06 and the screened hybrid the perfect sheet's own level for trapped electrons is deeper than this one or within 0.2 eV of it, so in this step the defect holds them little better, if at all."]}}], "agreement_of_the_methods": "HSE06, r²SCAN+rVV10 and rev-vdW-DF2 agree on the sign of the formation energy from the elements, and span 0.59 eV, or 24% of the largest. HSE06, screened hybrid, r²SCAN+rVV10 and rev-vdW-DF2 agree on its charge at mid-gap. From the vacuum, the 4 functionals' (+1/0) levels span 0.10 eV, or 6% of HSE06's gap. From the vacuum, the 3 functionals' (0/-1) levels span 0.06 eV, or 4% of HSE06's gap. From the vacuum, the 3 functionals' (-1/-2) levels span 0.12 eV, or 8% of HSE06's gap.", "states": [{"charge": 1, "method": "HSE06", "net_spin_μB": 0, "structure": "One N lies in the sheet's middle plane, in a hollow, with 3 Mo at 2.11 Å.", "Bader_charges_e": ["N -1.09"], "one_electron_levels_in_the_gap_eV": {"HSE06": ["0.97: empty, 53% on Te, 35% on N, 12% on Mo", "1.52: empty, 66% on Mo, 32% on Te"], "r²SCAN+rVV10 with spin–orbit coupling": ["0.44 (×2): empty", "1.02 (×2): empty"]}, "charge_correction_eV": 0.66, "nearest_atoms": ["N 0.00 0.00 0.00", "Mo -1.83 -1.06 0.00", "Mo 1.83 -1.06 0.00", "Mo 0.00 2.11 0.00", "Te 1.82 1.05 1.77", "Te 1.82 1.05 -1.77", "Te 0.00 -2.10 1.77", "Te 0.00 -2.10 -1.77", "Te -1.82 1.05 1.77", "Te -1.82 1.05 -1.77", "Mo 0.00 -4.12 0.00", "Mo -3.57 2.06 0.00", "Mo 3.57 2.06 0.00"], "next_states_found": [{"higher_by_eV": {"HSE06": 0.29}, "net_spin_μB": 2, "structure": "One N lies in the sheet's middle plane, in a hollow, with 3 Mo at 2.02 and 2.10 (×2) Å."}]}, {"charge": 0, "method": "HSE06", "net_spin_μB": 1, "structure": "One N lies in the sheet's middle plane, in a hollow, with 3 Mo at 2.09 Å.", "largest_moments_μB": ["N 0.58", "Mo -0.08", "Mo -0.08", "Mo -0.08", "Te 0.08", "Te 0.08", "Te 0.08"], "Bader_charges_e": ["N -1.14"], "one_electron_levels_in_the_gap_eV": {"HSE06": ["0.24: up, filled, 60% on Te, 28% on N, 12% on Mo"], "r²SCAN+rVV10 with spin–orbit coupling": ["0.23: filled"]}, "nearest_atoms": ["N 0.00 0.00 0.00", "Mo 1.81 -1.05 0.00", "Mo 0.00 2.09 0.00", "Mo -1.81 -1.05 0.00", "Te 1.82 1.05 1.81", "Te 1.82 1.05 -1.81", "Te 0.00 -2.10 1.81", "Te 0.00 -2.10 -1.81", "Te -1.82 1.05 1.81", "Te -1.82 1.05 -1.81", "Mo 3.55 2.05 0.00", "Mo 0.00 -4.10 0.00", "Mo -3.55 2.05 0.00"]}, {"charge": -1, "method": "HSE06", "net_spin_μB": 2, "structure": "One N lies in the sheet's middle plane, in a hollow, with 3 Mo at 2.05, 2.07 and 2.10 Å.", "largest_moments_μB": ["Mo 0.77", "Mo 0.75", "N 0.56", "Mo -0.51", "Mo -0.10", "Mo -0.09", "Mo -0.08"], "Bader_charges_e": ["N -1.15"], "one_electron_levels_in_the_gap_eV": {"HSE06": ["0.02: up, filled, 62% on Mo, 34% on Te", "0.33: up, filled, 61% on Te, 27% on N, 12% on Mo", "0.64: up, filled, 68% on Mo, 31% on Te", "0.02: down, filled, 58% on Mo, 37% on Te, 6% on N", "0.27: down, filled, 59% on Mo, 37% on Te"], "r²SCAN+rVV10 with spin–orbit coupling": ["0.14: filled", "0.31: filled", "0.75: filled"]}, "charge_correction_eV": 0.64, "nearest_atoms": ["N 0.00 0.00 0.00", "Mo -1.72 -1.13 0.00", "Mo 1.79 -1.05 0.00", "Mo -0.04 2.10 0.00", "Te 1.77 1.05 1.81", "Te 1.77 1.05 -1.81", "Te -1.93 1.05 1.74", "Te -1.93 1.06 -1.74", "Te 0.02 -2.13 1.87", "Te 0.02 -2.13 -1.87", "Mo 3.50 2.06 0.00", "Mo -0.02 -4.08 0.00"], "next_states_found": [{"higher_by_eV": {"HSE06": 0.32}, "net_spin_μB": 0, "structure": "One N lies in the sheet's middle plane, in a hollow, with 3 Mo at 1.95 (×2) and 2.05 Å. Of the host's atoms, these have drawn together: Mo–Mo from 3.51 to 2.75 Å and Mo–Mo from 3.51 to 3.11 Å (×2)."}, {"higher_by_eV": {"HSE06": 0.35}, "net_spin_μB": 0, "structure": "One N lies in the sheet's middle plane, in a hollow, with 3 Mo at 2.00 Å."}]}, {"charge": -2, "method": "HSE06", "net_spin_μB": 1, "structure": "One N lies in the sheet's middle plane, in a hollow, with 3 Mo at 1.93 (×2) and 2.04 Å. Of the host's atoms, these have drawn together: Mo–Mo from 3.51 to 2.78 Å and Mo–Mo from 3.51 to 3.13 Å (×2).", "largest_moments_μB": ["Mo 0.74", "Mo 0.74", "Mo -0.71", "Mo -0.71", "N 0.38", "Te 0.12", "Te 0.12"], "Bader_charges_e": ["N -1.17"], "one_electron_levels_in_the_gap_eV": {"HSE06": ["0.41 (×2): up, filled, 61% on Mo, 38% on Te", "0.57: up, filled, 68% on Te, 21% on N, 12% on Mo", "1.48: up, empty, 71% on Mo, 29% on Te", "0.34: down, filled, 65% on Mo, 34% on Te", "0.52: down, filled, 57% on Mo, 41% on Te", "1.47: down, empty, 72% on Mo, 27% on Te"], "r²SCAN+rVV10 with spin–orbit coupling": ["0.40 (×2): filled", "0.45 (×2): filled", "0.50: filled", "1.02: empty"]}, "charge_correction_eV": 2.58, "nearest_atoms": ["N 0.00 0.00 0.00", "Mo 0.47 1.87 0.00", "Mo 1.86 -0.53 0.00", "Mo -1.76 -1.02 0.00", "Te -1.73 1.17 1.73", "Te 0.15 -2.08 1.73", "Te 0.15 -2.08 -1.73", "Te -1.72 1.17 -1.73", "Te 2.03 1.17 2.07", "Te 2.03 1.17 -2.07", "Mo 3.60 2.08 0.00", "Mo 0.02 -4.19 0.00", "Mo -3.61 2.11 0.00"], "next_states_found": [{"higher_by_eV": {"HSE06": 0.2}, "net_spin_μB": 1, "structure": "One N lies in the sheet's middle plane, in a hollow, with 3 Mo at 2.05, 2.07 and 2.10 Å. Its moments are opposed (a broken-symmetry state), so this isn't a true gap between multiplets."}]}], "lowest_neutral_shapes_of_the_search": [{"method": "r²SCAN+rVV10, roughly, in the small cell", "above_the_lowest_eV": 0.0, "net_spin_μB": 1, "structure": "One N lies in the sheet's middle plane, in a hollow, with 3 Mo at 2.08 and 2.10 (×2) Å."}, {"method": "r²SCAN+rVV10, roughly, in the small cell", "above_the_lowest_eV": 0.62, "net_spin_μB": 3, "structure": "One N lies in the sheet's middle plane, in a hollow, with 3 Mo at 1.97 and 2.04 (×2) Å. Of the host's atoms, these have drawn together: Mo–Mo from 3.54 to 3.09 Å."}, {"method": "r²SCAN+rVV10, roughly, in the small cell", "above_the_lowest_eV": 0.93, "net_spin_μB": 1, "structure": "One N lies 0.44 Å from the sheet's middle plane, in a hollow, with 2 Mo at 1.93 Å and 1 Te at 2.08 Å."}, {"method": "r²SCAN+rVV10, roughly, in the small cell", "above_the_lowest_eV": 1.2, "net_spin_μB": 1, "structure": "One N lies 0.58 Å from the sheet's middle plane, in a hollow, with 2 Mo at 1.97 and 1.99 Å and 1 Te at 2.07 Å. Of the host's atoms, these have drawn apart: Mo–Te from 2.72 to 3.37 Å."}], "the_same_neutral_atoms_as_another_defect": {"lower_by_eV": {"HSE06": 0.23, "r²SCAN+rVV10": 0.23}, "method": "HSE06", "net_spin_μB": 1, "structure": "One Te lies 1.22 Å outwards and 0.09 Å sideways from a site of Te, with 1 N at 2.04 Å and 1 Mo at 3.47 Å. From it, that site's other neighbours are 2 Mo at 3.61 Å. One N lies 0.82 Å inwards and 0.06 Å sideways from a site of Te, with 1 Te at 2.04 Å and 3 Mo at 2.10 (×2) and 2.12 Å."}, "run_times": ["r²SCAN+rVV10 single point in our DFT code (36 atoms): 14 s on 4 vCPUs (AMD EPYC).", "r²SCAN+rVV10 rough relaxations of the search, up to eight in turn, in our DFT code, 20 runs (37 atoms): 70 to 3,640 s each on 4 vCPUs (AMD EPYC, Intel Xeon).", "relaxations with a learned potential, and not DFT (37 atoms): 7 s on one shared H100.", "relaxations with the learned potential PET-MAD, and not DFT (37 atoms): 68 s on 16 vCPUs (Intel Xeon).", "r²SCAN+rVV10 single point in our DFT code, 6 runs (108 to 109 atoms): 46 to 445 s each on 16 vCPUs (AMD EPYC, Intel Xeon).", "r²SCAN+rVV10 relaxation in our DFT code, 14 runs (109 atoms): 82 to 1,091 s each on 16 vCPUs (AMD EPYC, Intel Xeon).", "HSE06 single point in our DFT code (108 atoms): 408 s on 16 vCPUs (AMD EPYC).", "HSE06 relaxation in our DFT code, 8 runs (109 atoms): 13 to 61 s each on one H200.", "HSE06 relaxation in our DFT code, 3 runs (109 atoms): 434 to 7,291 s each on 16 vCPUs (AMD EPYC, Intel Xeon).", "r²SCAN+rVV10 search for a lower electronic state in our DFT code, 4 runs (109 atoms): 523 to 1,212 s each on 16 vCPUs (AMD EPYC, Intel Xeon).", "HSE06 search for a lower electronic state in our DFT code, 4 runs (109 atoms): 55 to 85 s each on one H200.", "HSE06 relaxation in our DFT code (109 atoms): 82 s on one H100.", "r²SCAN+rVV10 search for a lower electronic state in our DFT code, in which at least one calculation stopped for want of memory, 2 runs (109 atoms): 270 to 348 s each on 16 vCPUs (AMD EPYC, Intel Xeon).", "r²SCAN+rVV10 search for a lower electronic state in our DFT code (109 atoms): 25 s on one H200.", "screened hybrid single point in our DFT code (108 atoms): 43 s on one H200.", "screened hybrid single point with a search for a lower electronic state in our DFT code, 3 runs (109 atoms): 59 to 178 s each on one H200.", "rev-vdW-DF2 single point in our DFT code (108 atoms): 52 s on 16 vCPUs (AMD EPYC).", "rev-vdW-DF2 relaxation with a search for a lower electronic state in our DFT code, 4 runs (109 atoms): 116 to 914 s each on 16 vCPUs (AMD EPYC, Intel Xeon).", "r²SCAN+rVV10 spin–orbit single point in our DFT code (108 atoms): 17 s on one H100.", "r²SCAN+rVV10 spin–orbit single point with a search for a lower electronic state in our DFT code, 3 runs (109 atoms): 24 to 66 s each on one H200.", "r²SCAN+rVV10 search for a lower electronic state in our DFT code (109 atoms): 37 s on one H100.", "HSE06 search for a lower electronic state in our DFT code (109 atoms): 111 s on one H100.", "screened hybrid single point with a search for a lower electronic state in our DFT code (109 atoms): 227 s on one H100.", "r²SCAN+rVV10 spin–orbit single point with a search for a lower electronic state in our DFT code (109 atoms): 95 s on one H100."]}